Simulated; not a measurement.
{"formula": "La", "space_group": "P6_3/mmc", "property": "dilute substitutional solute", "of": {"solute": "Ta"}, "method": {"name": "r²SCAN supercell, relaxed in a fixed cell and corrected for its strain", "program": "dft", "known_error": "In pure non-magnetic metals, plain r²SCAN missed 22 measured heats of solution by 0.13 eV on average and up to 0.5, 32 changes of volume by 0.6 Å³ and up to 3.8, with transition metals' the worst, and 18 bindings with a vacancy by 0.07 eV and up to 0.2, and all three heats at saturation were 0.3 to 0.7 eV too high."}, "notes": ["Those differ slightly, which adds to the error of any difference between the runs, and can by itself fail a check.", "One atom of Ta took the place of one of La in a supercell of 48 atoms that repeats every 12.0 Å, and the atoms were relaxed in the fixed cell. Each of two unlike sites was calculated.", "An element's sites are numbered in the order in which the structure lists them."], "values": {"heat_of_solution_from_its_element_eV": null, "heat_of_solution_at_saturation_eV": null, "change_of_volume_Å3_per_solute_atom": null, "strongest_binding_with_a_neighbouring_vacancy_eV": null}, "structure": {"cell": {"a": 3.782, "c": 12.036}, "sites": [["La", "2a", 0, 0, 0], ["La", "2c", "1/3", "2/3", 0.25]], "relaxed_in": "r²SCAN", "starting_structure": "a measured one from the Crystallography Open Database"}, "ground_state": {"method": "r²SCAN", "program": "dft", "energy_above_hull_meV_per_atom": 0, "magnetic_order": "none"}, "notes_on_the_results": {"notes": ["With the Ta on La2, a check fails. With a lone vacancy of La1, a check fails. One La lies 9.7 Å away, about as far as the supercell reaches, yet its bond to one La, which is 8.9 Å from the defect, goes from 3.78 to 3.51 Å. So the distortion may be that of the defect and its copies together, and a lone one's may differ. The crystal itself has a lower form, into which the defect lets it relax. With the atom put back, the supercell of 48 atoms relaxes to 5 meV per atom under the crystal, or 0.24 eV in all. There La has moved furthest, by 0.30 Å, and to within 0.1 Å the space group is P6_3/m. In a metal, so small a gain may come from the sampling of k-points. So the numbers below are only as calculated, and none counts as a value.", "Its heat of solution on La2 is 1.69 eV, counted from bcc Ta (space group Im-3m). The heat would be 1.98 eV on La1. None of the compounds of Ta that were calculated would form first, so the heat at saturation is the same. The higher the heat at saturation, the less dissolves.", "With the Ta on La2, relaxing moves the nearest atoms: 12 La by 0.23 Å inwards on average. The Ta stays on the site, and as nearest neighbours has 12 La at 3.46 to 3.58 Å. By the cell's stress and the host's bulk modulus, each atom of Ta would shrink the crystal by 27.0 Å³, or 72% of a mean atom's volume. For the fixed cell's strain, 0.02 eV has been taken off its energy there. For a large misfit, larger cells changed the heats by up to 0.2 eV in our three tests, and may change them by more. One La lies 8.3 Å away, about as far as the supercell reaches, yet its bond to one La, which is 6.4 Å from the defect, goes from 3.78 to 3.92 Å. So the distortion may be that of the defect and its copies together, and a lone one's may differ. The Ta has a moment of 0.52 μB. A real solute's may fluctuate or be screened, which this calculation can't show, and its size and heat depend on it. The cell has a net moment of 0.68 μB, against the solute's. The host's largest moments, up to 0.23 μB, are on 3 La at 7.4 Å from the solute's site.", "On La1 the Ta would change the volume by −35.3 Å³, has next to no moment, and has 12 La at 3.47 to 3.57 Å.", "Its binding energy with a vacancy of La2 at 3.78 Å is 0.86 eV, so they attract. There the Ta, which is on La2, moves 0.38 Å away from the empty site. With other neighbours it is 0.54 eV for La1 at 3.72 Å. Each is counted from the solute and the vacancy in cells of their own, with every cell corrected for its strain. A lone vacancy takes 1.43 eV on La2 and 1.52 eV on La1. The binding of 0.86 eV is counted from cells with net moments of 0.8 μB for the pair, 0.0 for the lone vacancy and 0.7 for the lone Ta, which the real crystal may lack. In the cell that gives the binding of 0.86 eV, one La lies 8.3 Å away, about as far as the supercell reaches, yet its bond to one La, which is 7.4 Å from the defect, goes from 3.78 to 3.95 Å. So the distortion may be that of the defect and its copies together, and a lone one's may differ.", "No site between the atoms was calculated. Each cell was relaxed again after the Ta, or a lone vacancy's neighbour, had been pushed 0.3 Å off its place, so that no symmetry could hold it. That lowered the cell's energy by 0.24 eV for the lone vacancy of La1, 0.71 eV for the pair with a vacancy of La2 at 3.78 Å and 0.34 eV for the lone vacancy of La2, and the results above are for those forms. That relaxation also gained 0.95 eV for the lone Ta on La2, but a later run or check failed there, so the results above leave that out. The heats and the binding may then be too high. A lower form may still have been missed. Zero-point motion and the entropy of vibrations are left out."]}, "run_times": {"this_property": ["Choice of a supercell: 3 s on 16 vCPUs (Intel Xeon).", "r²SCAN single point, 3 runs (4 atoms, 1,500 k-points): 8 to 15 s each on 4 vCPUs (AMD EPYC), summing to 37 s.", "r²SCAN single point, 2 runs (47 atoms, 5×5×5 k-mesh): 2.0 to 3.0 min each on 16 vCPUs (AMD EPYC).", "r²SCAN relaxation in a fixed cell, 17 runs (12 k-points): from 23 s (48 atoms, 4 steps) to 28 min (47 atoms, spin-polarised, 13 steps) on 16 vCPUs (AMD EPYC), summing to 2.4 h.", "r²SCAN single point, 9 runs: from 1.8 min to 29 min (both of those: 48 atoms, 12 k-points, spin-polarised) on 16 vCPUs (AMD EPYC), summing to 1.9 h.", "r²SCAN single point, 3 runs (47 atoms, 5×5×5 k-mesh, spin-polarised): 34 to 47 min each on 32 vCPUs, summing to 1.9 h.", "r²SCAN single point, unfinished (48 atoms, 5×5×5 k-mesh, spin-polarised): 5.0 h on 32 vCPUs (AMD EPYC).", "r²SCAN relaxation in a fixed cell, with its SCF unconverged (47 atoms, 12 k-points, spin-polarised, 1 step): 32 min on 16 vCPUs (AMD EPYC).", "r²SCAN relaxation in a fixed cell (47 atoms, 12 k-points, spin-polarised, 8 steps): 3.1 h on 32 vCPUs (AMD EPYC).", "r²SCAN single point, 6 runs (5×5×5 k-mesh): from 52 min (48 atoms) to 69 min (47 atoms) on 16 vCPUs (AMD EPYC), summing to 5.7 h.", "r²SCAN relaxation in a fixed cell, 8 runs (12 k-points): from 34 s (48 atoms, 3 steps) to 6.5 min (47 atoms, 12 steps) on 16 vCPUs (AMD EPYC), summing to 26 min.", "Together these used 498 vCPU-hours.", "Its runs, timed or not, include those on the perfect crystal, but not any shared ones behind its elements' energies and its competing phases."]}}